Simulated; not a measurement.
{"formula": "ZrNi9In2", "space_group": "R-3m", "property": "orbital make-up of the electronic states", "method": {"name": "r²SCAN, with Löwdin's projections of the states", "program": "our DFT code", "known_error": "In our tests on 61 crystals, our DFT code and VASP agreed within 0.05 eV on a centre and 1 point on a share nine times in ten, but another choice of orbitals often changes a share by 10 to 60% of itself, and typically moves a centre by 0.1 eV, or by 0.3 for an early metal's d and 0.7 for a metal's p."}, "notes": ["Our DFT code projects the states on free atoms' orbitals, made orthogonal by Löwdin's method, and our own script averages over energy, so counts and shares are approximate.", "A shell's centre is the mean energy of the middle 80% of its filled states, over all its element's atoms, and its marks are the means around their 10% and 90% points. Its count includes its share of the bonds, so a formally empty shell has one too.", "Energies are from the Fermi level, and states are counted down to −12 eV, or −17 for Zr 4d, In 5s and In 5p. A shell may have gaps between its marks, so its centre is a mean and needn't be a level. Weight in a distant band can pull a mark far out, and the centre too.", "Densities of states are of both spins, and are converged to about 5%, except beside narrow peaks and in dips. Those at the Fermi level are averaged over about 0.1 eV, so beside a steep edge they take in its tail.", "The rest of the states lies in shells that aren't named, such as most elements' outer s, or in no orbital, as between the atoms. Most metals' empty p shells aren't projected on, so their neighbours' counts and shares take in part of that weight.", "These states are calculated without spin–orbit coupling, which would split In 5p."], "caution": "The crystal's structure or ground state is in some doubt; see the notes after the results.", "values": {"filled_shells": {"Zr 4d": {"electrons_per_atom": 3.1, "centre_eV": -2.82, "lower_mark_eV": -5.1, "upper_mark_eV": -0.7}, "Ni 3d": {"electrons_per_atom": 8.8, "centre_eV": -2.04, "lower_mark_eV": -3.8, "upper_mark_eV": -0.6}, "In 5s": {"electrons_per_atom": 1.2, "centre_eV": -6.66, "lower_mark_eV": -9.5, "upper_mark_eV": -1.8}, "In 5p": {"electrons_per_atom": 2.4, "centre_eV": -4.32, "lower_mark_eV": -7.8, "upper_mark_eV": -1.5}}, "states_at_the_fermi_level_per_eV_per_atom": 0.81, "mean_states_per_eV_per_atom_in_ranges_from_the_fermi_level": {"−1.5 to 0 eV": 1.85, "−0.3 to 0 eV": 0.89, "0 to 0.3 eV": 0.8, "0 to 1.5 eV": 0.59}, "shares_at_the_fermi_level_percent": {"Ni 3d": 75, "In 5p": 5, "Zr 4d": 5, "In 5s": 3, "the rest": 11}, "states_at_the_fermi_level_per_eV_per_atom_of_its_element": {"Zr 4d": 0.49, "Ni 3d": 0.81, "In 5s": 0.14, "In 5p": 0.26}}, "structure": {"cell": {"a": 4.794, "c": 23.424}, "sites": [["Zr", "3a", 0, 0, 0], ["Ni", "3b", 0, 0, 0.5], ["Ni", "6c", 0, 0, 0.334], ["Ni", "18h", 0.1653, 0.8347, 0.2506], ["In", "6c", 0, 0, 0.1393]], "relaxed_in": "r²SCAN", "starting_structure": "a calculated one from the Alexandria database"}, "ground_state": {"method": "r²SCAN", "program": "our DFT code", "energy_above_hull_meV_per_atom": 49, "magnetic_order": "ferromagnetic"}, "notes_on_the_results": {"notes": ["Within 1.5 eV of the Fermi level the density of states, per eV and atom and averaged over about 0.1 eV, is highest (2.74) at −1.10 eV. Within 1.5 eV of the Fermi level it is lowest (0.30) at the upper end of that range.", "The remaining notes are on the crystal's structure and ground state.", "DFT often gives a metal weak moments that the real one lacks, so this one's may not be real."]}, "run_times": {"this_property": ["Our DFT code, r²SCAN single point with density of states (12 atoms, 9×9×9 k-mesh, 16×16×16 k-mesh for the density of states, spin-polarised): 85 s on 16 vCPUs (AMD EPYC)."]}}